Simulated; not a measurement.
{"formula": "AcCrUO6", "space_group": "P-31c", "property": "band gap", "method": {"name": "HSE06, without phonons or spin–orbit coupling, but for the values that name the coupling", "program": "dft", "known_error": "In our tests on 44 magnetic insulators of 3d metals, HSE06 missed the measured gap, mostly an edge of absorption, by 0.7 eV on average, and was usually too wide."}, "notes": ["Excitations within a partly filled d shell can absorb light far below this gap.", "That is with the moments along c, and is only an estimate, since a magnet's band edges may be other states in the two methods.", "The remaining notes are on the crystal's structure and ground state.", "r²SCAN+U can choose the wrong magnetic order, or give one to a crystal that really has none."], "caution": "The crystal's structure or ground state is in some doubt; see the notes after the results.", "values": {"band_gap_eV": 3.16, "gap_type": "direct", "valence_top_at": "Γ", "conduction_bottom_at": "Γ", "least_direct_gap_eV": 3.16, "band_gap_with_spin_orbit_eV": 2.93, "sizes_of_the_largest_moments_within_atomic_spheres_μB": {"Cr": 2.44}}, "structure": {"cell": {"a": 5.394, "c": 10.774}, "sites": [["Cr", "2c", "1/3", "2/3", 0.25], ["Ac", "2b", 0, 0, 0], ["U", "2d", "2/3", "1/3", 0.25], ["O", "12i", 0.0116, 0.3738, 0.1466]], "relaxed_in": "r²SCAN+U (U = 1 eV on Cr and 1 eV on uranium)", "starting_structure": "a calculated one from the Alexandria database"}, "ground_state": {"method": "r²SCAN+U", "program": "dft", "energy_above_hull_meV_per_atom": 8, "band_gap_eV": 1.67, "band_gap_with_spin_orbit_eV": 1.44, "magnetic_order": "antiferromagnetic", "kind_of_order_is_decided_in_this_method": false}, "notes_on_the_results": {"notes": ["The gap with spin–orbit coupling is HSE06's, less the 0.23 eV that the coupling takes from the gap in r²SCAN+U on this structure.", "The remaining notes are on the crystal's structure and ground state.", "The magnetic order is undecided, since the lowest states are too close to rank with confidence.", "The gap depends on the order: in r²SCAN+U and on the same k-points, another state, with a net moment of 3.0 μB per formula unit, has a gap that is 0.21 eV narrower."]}, "run_times": {"this_property": ["HSE06 single point (18 atoms, 32 k-points, spin-polarised): 4.7 min on 16 vCPUs (Intel Xeon)."]}}